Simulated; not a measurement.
{"formula": "AgGaSnSe4", "space_group": "I-4", "property": "Bader charges", "method": {"name": "r²SCAN+rVV10, with Bader's analysis of the density", "program": "our DFT code", "known_error": "In our tests on over 100 crystals, our DFT code's and VASP's mean charges of an element differed by 0.01 e in the median, and by about 0.3 e at most, in perchlorates, where our DFT code's match a calculation with all the electrons."}, "notes": ["A Bader charge is not an oxidation state: in a salt it's usually smaller, and in an alloy it also counts how the atoms share the space.", "Our own script averages the atoms' charges, and gives any maximum of the density on a bond between two like atoms of a non-metal or metalloid to those atoms.", "The values leave out spin–orbit coupling.", "The remaining notes are on the crystal's structure and ground state.", "r²SCAN+rVV10 puts Cu's and Ag's filled d levels too high, so such a compound's gap is typically 0.6 to 1.1 eV too narrow, and can close."], "values": {"mean_charges_e": {"Ag": 0.31, "Ga": 1.06, "Sn": 1.26, "Se": -0.66}, "mean_basin_volumes_Å3": {"Ag": 23.2, "Ga": 14.7, "Sn": 21.4, "Se": 31.9}}, "structure": {"cell": {"a": 5.878, "c": 10.817}, "sites": [["Ag", "2a", 0, 0, 0], ["Ga", "2c", 0, 0.5, 0.25], ["Sn", "2b", 0, 0, 0.5], ["Se", "8g", 0.2379, 0.2498, 0.6432]], "relaxed_in": "r²SCAN+rVV10", "starting_structure": "a calculated one from the Materials Project"}, "ground_state": {"method": "r²SCAN+rVV10", "program": "our DFT code", "energy_above_hull_meV_per_atom": 11, "magnetic_order": "none"}, "run_times": {"this_property": ["Our DFT code, r²SCAN+rVV10 single point with Bader charges (7 atoms, 200 k-points): 31 s on 4 vCPUs (AMD EPYC)."]}}